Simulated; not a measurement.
{"formula": "MoS2", "space_group": "P6_3/mmc", "property": "point defect", "of": {"defect": "Hf on Mo's site"}, "method": {"name": "r²SCAN+rVV10 supercell at one k-point, searched from several starting structures in PBEsol, corrected for its size, and set against HSE06's band edges, with the energies of the states that are stable or nearly so from a larger supercell of 114 atoms", "program": "VASP 6.6.1, with our DFT code for the band edges and the permittivity, and pydefect 0.10.1 for the correction", "known_error": "Twenty-nine levels of Ti to Cu, nearly all in tetrahedral semiconductors, were 0.2 eV from measured ones on average, but both in gaps of over 3.5 eV were 0.8 too high; formation energies were 0.5 eV off for Schottky and Frenkel pairs, nearly all in halides, and a like calculation of neutral oxygen vacancies was 0.8 eV off; those tests had no larger supercell and no 4d or 5d guest."}, "notes": ["Charges from +2 to −2 were calculated, in a supercell of 54 atoms whose images lie 9.5 Å apart. There, at one mean-value k-point, away from Γ, VASP relaxed 19 defect structures with PBEsol, and then, with r²SCAN+rVV10, the best at each charge that the defect held. A relaxation stops, often at its first step in the second functional, once it is predicted to gain under 4 meV more in the first or 8 meV in the second, and that gain is counted. One that runs out of steps may have up to 50 meV left. The size correction (after Kumagai and Oba) uses a static permittivity of 5.8 to 14.8 by axis.", "Where Hf has a partly filled d or f shell, its levels are less sure, since r²SCAN misplaces such a shell.", "Spin–orbit coupling is left out, though it is strong in the 5d shell of Hf, so any level or spin that involves that shell is less sure."], "caution": "Some of these results are doubtful; see the notes after them.", "values": {"host_band_gap_eV": 1.47, "stable_charges": [0, -1, -2], "transition_levels": [{"charges": "0/-1", "above_valence_band_eV": 0.35, "below_conduction_band_eV": 1.12}, {"charges": "-1/-2", "above_valence_band_eV": 0.78, "below_conduction_band_eV": 0.7}], "formation_energy_with_fermi_level_at_valence_band_top_eV": {"+1": 2.5, "0": 1.67, "-1": 2.02, "-2": 2.8}, "formation_energy_with_fermi_level_in_mid_gap_eV": 1.28, "growth_for_these_energies": {"favours_the_defect": "most", "chemical_potentials_from_elements_at_0_K_eV": {"Hf": -2.44, "Mo": 0.0}, "in_equilibrium_with": ["solid HfS₂ from the Materials Project"]}, "unpaired_electrons": {"0": 0, "-1": 1, "-2": 0}, "capture_of_a_carrier": {"charge_before": -2, "captures": "hole", "zero_phonon_line_eV": 0.78, "relaxation_energy_eV": 0.01, "mean_phonon_energy_meV": null, "huang_rhys_factor": null, "classical_barrier_to_nonradiative_capture_eV": null, "emission_peak_if_radiative_eV": 0.76, "emission_width_at_300_K_eV": 0.06}}, "structure": {"cell": {"a": 3.173, "c": 12.435}, "sites": [["Mo", "2c", "1/3", "2/3", 0.25], ["S", "4f", "1/3", "2/3", 0.6249]], "relaxed_in": "r²SCAN+rVV10", "starting_structure": "a measured one from the Crystallography Open Database"}, "ground_state": {"method": "r²SCAN+rVV10", "program": "our DFT code", "energy_above_hull_meV_per_atom": 0, "magnetic_order": "none"}, "notes_on_the_results": {"notes": ["Aligned by the mean electrostatic potential, HSE06's valence-band top lies 0.28 eV below r²SCAN+rVV10's, and its conduction-band bottom 0.18 eV above r²SCAN+rVV10's, whose gap is 1.02 eV with the supercell's settings. Unless it is said below, a deep level stays put while those edges move, so its depth changes by that edge's shift.", "With r²SCAN+rVV10, VASP also relaxed the states that are stable or nearly so in a larger supercell, of 114 atoms whose images lie 13.8 Å apart, and corrected them likewise. That changed their energies by −0.13 eV at 0, −0.14 eV at −1 and −0.18 eV at −2. The results include those changes, while the structures, the relaxation that follows a capture and any other state's energy are the first cell's. Counting from the valence-band top, the first cell alone gave (0/−1) at 0.35 eV; (−1/−2) at 0.82 eV. A still larger cell might move the formation energy by up to as much again, either way.", "At a charge of 0, it has 6 S at 2.48 Å, where Mo had 6 S at 2.40 Å. At a charge of −1, with one unpaired electron and 77% of the atoms' spin on six Mo and one Hf, it has 6 S at 2.49 Å, where Mo had 6 S at 2.40 Å. At a charge of −2, it has 6 S at 2.49 Å, where Mo had 6 S at 2.40 Å.", "At a charge of −2 the defect can capture a hole from the valence-band top, which frees 0.78 eV. The atoms then move, by 0.3 amu^½ Å in mass-weighted distance, and give 0.01 eV to phonons, so the emission peaks at 0.76 eV. They relax too little within the cell for the phonons' energy to be told from noise, but by a classical estimate the band is 0.06 eV wide at half its height at 300 K. As it came, that energy is 46 meV, for a Huang–Rhys factor of 0.3, which is only for information. The two states' parabolas cross 12.3 eV up, which is the classical barrier to capture without light. Any error in HSE06's gap passes into these energies. This isn't the light of a transition within Hf's own d or f shells, which wasn't calculated. With so little relaxation the barrier can't be told from noise either. In our tests in GaN, this method's emission peaks were 0.15 to 0.9 eV too low.", "With the Fermi level less than 0.08 eV below the conduction-band bottom its energy is below zero, so it would form until it had pushed the Fermi level back.", "At a charge of +1, where it isn't stable, the last carriers may be the band's own, which only so small a cell holds near the defect. Each charge's spin was chosen at a k-point that splits degenerate levels, and in PBEsol unless another came close there, so a higher one may be the true one. An electron that might trap itself beside it wasn't sought. Only the nearest neighbours are listed, so longer bonds may be left out.", "The functionals r²SCAN+rVV10, HSE06 and DD-RSH-CAM agree that this defect can turn negative (an acceptor level), and that it is stable at a charge of 0, −1 and −2. A level counts here however deep it is, and needn't dope the crystal. Of the levels that can be compared, (0/−1) differs most: r²SCAN+rVV10, HSE06 and DD-RSH-CAM put it 24%, 18% and 19% of the way up their gaps, and differ by 6% of the gap. These results aren't independent: each hybrid starts from r²SCAN+rVV10's structures and spins and tries no other charge, and r²SCAN+rVV10 takes HSE06's band edges.", "Across a series of dopants on Mo's site in this crystal, r²SCAN+rVV10, HSE06 and DD-RSH-CAM agree on the trend of the levels that all three give as values. Among 20 dopants, 224 pairs of those levels have the same charges and lie at least 5% of the gap apart in some functional, and all three put 224 of these pairs in the same order. That leaves out any level that one of them doesn't settle, on which they may agree less. On whether a dopant can turn positive, negative, both or neither anywhere in the gap, they agree for 19 of the 20 whose stable charges all three give.", "The remaining notes are on the crystal's structure and ground state.", "At its size, the gap in r²SCAN+rVV10 is typically 20 to 40% too narrow, by our tests, and can be under half the real one."]}, "run_times": {"this_property": ["Our DFT code, r²SCAN single point, 2 runs (6 atoms): 4 s (98 k-points) and 9 s (432 k-points) on 4 vCPUs (Intel Xeon).", "Our DFT code, r²SCAN single point with band energies, 4 runs (6 atoms): from 7 s (98 k-points, bands at 8 k-points) to 11 s (98 k-points, bands at 79 k-points) on 4 vCPUs (Intel Xeon), summing to 34 s.", "Our DFT code, HSE06 single point with band energies (6 atoms, 243 k-points, bands at 4 k-points): 47 s on 16 vCPUs (Intel Xeon).", "Our DFT code, r²SCAN DFPT Γ-point phonons, permittivity and Born charges with their ground state (6 atoms, 243 k-points, further k-points of its own for the field's response): 12 s on 16 vCPUs (Intel Xeon).", "pydefect, finite-size charge corrections, 22 runs: 1 to 4 s each on 4 vCPUs (AMD EPYC), summing to 46 s.", "Its runs, timed or not, include those on the perfect crystal, and any on an element, but not those behind its hull of competing phases."]}}